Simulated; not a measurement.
{"series": "NH₃ splitting across the bonds of amorphous HfAl₂O₅", "what_changes": "the bond", "about": "These values are gathered from the members' own records, and the series may have further members that aren't given here. A pair of members is compared in the methods that have both. The methods disagree on it if two put it in opposite orders, each by more than any stated margin, and it's otherwise too close to tell if one is within that margin. Signs are counted likewise. A percentage is null where the mean size is within the margin. Agreement between methods doesn't show that they're right.", "quantities": [{"quantity": "the lowest top over the free gas, in eV", "methods_and_checks": ["Plane-wave PAW DFT in VASP 6.6.1, at Γ, in periodic amorphous cells with no surface, which a learned potential quenched or annealed and DFT relaxed. The learned potential PET-MAD searched the bonds, and r²SCAN+rVV10 repeated a few. The other methods are single points at its structures. A molecule H–Y splits across a bond M–X, to give M–Y and X–H. It reacts, with no second one to help it, and energies have no zero-point term. A top is a path's highest saddle, and its barrier counts from the lowest minimum found before it, inside the film. A lowest value is among the few bonds that DFT repeated, and a typical one is a mean over about three near the potential's median. Energies over the free gas include the strain of making room in a cell of fixed volume, which a surface would spare, and which can outweigh the bonds' own energies in a dense film or for a large molecule. At a metal, Y usually ends among several cations, of which M is only one and needn't be the nearest, so a film's different bonds can give much the same products. In a silicate X may have no second Si, so that the reaction there cuts no bridge between two Si. These reactions missed our thin check against measurements: the lowest energies of reaction were about 1.1 eV (530%) too low, the measured ones lay between our lowest and typical ones, and one of three orders was wrong. In small molecules all four functionals put such tops about 0.2 eV (15%) under CCSD(T)'s, so their agreement doesn't bound the error. A typical value is also unsure by about 0.2 eV (11 to 27%), from the choice of bonds. In films with a metal, a harder search moved values by up to 0.4 eV (about half their size), and a large molecule's typical ones by far more."], "members": [{"member": "Al–O", "note": "With the gas taken from the path's start, the film relaxes to a form 0.36 eV over its first, so energies over the bare film may be too high by as much, and the barrier off by as much.", "r²SCAN+rVV10": 0.57, "r²SCAN": 0.89, "rev-vdW-DF2": 0.89, "PBE0-D3(BJ)": 0.53}, {"member": "Hf–O", "note": "Of the 6 bonds studied, the molecule splits at another bond first at 1. The path's own end is only 0.17 eV under its top, so the way on to the products' lowest form may pass higher.", "r²SCAN+rVV10": -0.13, "r²SCAN": 0.24, "rev-vdW-DF2": 0.03, "PBE0-D3(BJ)": -0.06}], "agreement": {"margin": 0.1, "all methods": {"on_each_member's_sign": {"agree": 1, "disagree": 1}, "on_each_pair's_order": {"agree": 1, "disagree": 0}}, "r²SCAN against r²SCAN+rVV10": {"on_each_member's_sign": {"agree": 1, "disagree": 1}, "on_each_pair's_order": {"agree": 1, "disagree": 0}, "mean_difference": 0.345, "mean_absolute_difference_as_percent_of_the_mean_size": 98.6, "mean_absolute_difference_in_changes_between_members_as_percent_of_their_mean_size": 7.1}, "rev-vdW-DF2 against r²SCAN+rVV10": {"on_each_member's_sign": {"agree": 1, "disagree": 0, "too_close_to_tell": 1}, "on_each_pair's_order": {"agree": 1, "disagree": 0}, "mean_difference": 0.24, "mean_absolute_difference_as_percent_of_the_mean_size": 68.6, "mean_absolute_difference_in_changes_between_members_as_percent_of_their_mean_size": 22.9}, "PBE0-D3(BJ) against r²SCAN+rVV10": {"on_each_member's_sign": {"agree": 1, "disagree": 0, "too_close_to_tell": 1}, "on_each_pair's_order": {"agree": 1, "disagree": 0}, "mean_difference": 0.015, "mean_absolute_difference_as_percent_of_the_mean_size": 15.7, "mean_absolute_difference_in_changes_between_members_as_percent_of_their_mean_size": 15.7}}}, {"quantity": "the barrier at the bond with the lowest top, in eV", "methods_and_checks": ["Plane-wave PAW DFT in VASP 6.6.1, at Γ, in periodic amorphous cells with no surface, which a learned potential quenched or annealed and DFT relaxed. The learned potential PET-MAD searched the bonds, and r²SCAN+rVV10 repeated a few. The other methods are single points at its structures. A molecule H–Y splits across a bond M–X, to give M–Y and X–H. It reacts, with no second one to help it, and energies have no zero-point term. A top is a path's highest saddle, and its barrier counts from the lowest minimum found before it, inside the film. A lowest value is among the few bonds that DFT repeated, and a typical one is a mean over about three near the potential's median. Energies over the free gas include the strain of making room in a cell of fixed volume, which a surface would spare, and which can outweigh the bonds' own energies in a dense film or for a large molecule. At a metal, Y usually ends among several cations, of which M is only one and needn't be the nearest, so a film's different bonds can give much the same products. In a silicate X may have no second Si, so that the reaction there cuts no bridge between two Si. These reactions missed our thin check against measurements: the lowest energies of reaction were about 1.1 eV (530%) too low, the measured ones lay between our lowest and typical ones, and one of three orders was wrong. In small molecules all four functionals put such tops about 0.2 eV (15%) under CCSD(T)'s, so their agreement doesn't bound the error. A typical value is also unsure by about 0.2 eV (11 to 27%), from the choice of bonds. In films with a metal, a harder search moved values by up to 0.4 eV (about half their size), and a large molecule's typical ones by far more."], "members": [{"member": "Al–O", "note": "With the gas taken from the path's start, the film relaxes to a form 0.36 eV over its first, so energies over the bare film may be too high by as much, and the barrier off by as much.", "r²SCAN+rVV10": 0.32, "r²SCAN": 0.32, "rev-vdW-DF2": 0.32, "PBE0-D3(BJ)": 0.35}, {"member": "Hf–O", "note": "Of the 6 bonds studied, the molecule splits at another bond first at 1. The path's own end is only 0.17 eV under its top, so the way on to the products' lowest form may pass higher.", "r²SCAN+rVV10": 0.47, "r²SCAN": 0.47, "rev-vdW-DF2": 0.48, "PBE0-D3(BJ)": 0.48}], "agreement": {"margin": 0.1, "all methods": {"on_each_member's_sign": {"agree": 2, "disagree": 0}, "on_each_pair's_order": {"agree": 1, "disagree": 0}}, "r²SCAN against r²SCAN+rVV10": {"on_each_member's_sign": {"agree": 2, "disagree": 0}, "on_each_pair's_order": {"agree": 1, "disagree": 0}, "mean_difference": 0.0, "mean_absolute_difference_as_percent_of_the_mean_size": 0.0, "mean_absolute_difference_in_changes_between_members_as_percent_of_their_mean_size": 0.0}, "rev-vdW-DF2 against r²SCAN+rVV10": {"on_each_member's_sign": {"agree": 2, "disagree": 0}, "on_each_pair's_order": {"agree": 1, "disagree": 0}, "mean_difference": 0.005, "mean_absolute_difference_as_percent_of_the_mean_size": 1.3, "mean_absolute_difference_in_changes_between_members_as_percent_of_their_mean_size": 6.7}, "PBE0-D3(BJ) against r²SCAN+rVV10": {"on_each_member's_sign": {"agree": 2, "disagree": 0}, "on_each_pair's_order": {"agree": 1, "disagree": 0}, "mean_difference": 0.02, "mean_absolute_difference_as_percent_of_the_mean_size": 5.1, "mean_absolute_difference_in_changes_between_members_as_percent_of_their_mean_size": 13.3}}}, {"quantity": "the lowest energy of reaction, in eV", "methods_and_checks": ["Plane-wave PAW DFT in VASP 6.6.1, at Γ, in periodic amorphous cells with no surface, which a learned potential quenched or annealed and DFT relaxed. The learned potential PET-MAD searched the bonds, and r²SCAN+rVV10 repeated a few. The other methods are single points at its structures. A molecule H–Y splits across a bond M–X, to give M–Y and X–H. It reacts, with no second one to help it, and energies have no zero-point term. A top is a path's highest saddle, and its barrier counts from the lowest minimum found before it, inside the film. A lowest value is among the few bonds that DFT repeated, and a typical one is a mean over about three near the potential's median. Energies over the free gas include the strain of making room in a cell of fixed volume, which a surface would spare, and which can outweigh the bonds' own energies in a dense film or for a large molecule. At a metal, Y usually ends among several cations, of which M is only one and needn't be the nearest, so a film's different bonds can give much the same products. In a silicate X may have no second Si, so that the reaction there cuts no bridge between two Si. These reactions missed our thin check against measurements: the lowest energies of reaction were about 1.1 eV (530%) too low, the measured ones lay between our lowest and typical ones, and one of three orders was wrong. In small molecules all four functionals put such tops about 0.2 eV (15%) under CCSD(T)'s, so their agreement doesn't bound the error. A typical value is also unsure by about 0.2 eV (11 to 27%), from the choice of bonds. In films with a metal, a harder search moved values by up to 0.4 eV (about half their size), and a large molecule's typical ones by far more."], "members": [{"member": "Al–O", "note": "With the gas taken from the path's start, the film relaxes to a form 0.36 eV over its first, so energies over the bare film may be too high by as much, and the barrier off by as much.", "r²SCAN+rVV10": -0.12, "r²SCAN": 0.2, "rev-vdW-DF2": 0.19, "PBE0-D3(BJ)": -0.17}, {"member": "Hf–O", "r²SCAN+rVV10": -0.54, "r²SCAN": -0.2, "rev-vdW-DF2": -0.24, "PBE0-D3(BJ)": -0.58}], "agreement": {"margin": 0.1, "all methods": {"on_each_member's_sign": {"agree": 1, "disagree": 1}, "on_each_pair's_order": {"agree": 1, "disagree": 0}}, "r²SCAN against r²SCAN+rVV10": {"on_each_member's_sign": {"agree": 1, "disagree": 1}, "on_each_pair's_order": {"agree": 1, "disagree": 0}, "mean_difference": 0.33, "mean_absolute_difference_as_percent_of_the_mean_size": 100.0, "mean_absolute_difference_in_changes_between_members_as_percent_of_their_mean_size": 4.8}, "rev-vdW-DF2 against r²SCAN+rVV10": {"on_each_member's_sign": {"agree": 1, "disagree": 1}, "on_each_pair's_order": {"agree": 1, "disagree": 0}, "mean_difference": 0.305, "mean_absolute_difference_as_percent_of_the_mean_size": 92.4, "mean_absolute_difference_in_changes_between_members_as_percent_of_their_mean_size": 2.4}, "PBE0-D3(BJ) against r²SCAN+rVV10": {"on_each_member's_sign": {"agree": 2, "disagree": 0}, "on_each_pair's_order": {"agree": 1, "disagree": 0}, "mean_difference": -0.045, "mean_absolute_difference_as_percent_of_the_mean_size": 13.6, "mean_absolute_difference_in_changes_between_members_as_percent_of_their_mean_size": 2.4}}}, {"quantity": "a typical top over the free gas, in eV", "methods_and_checks": ["Plane-wave PAW DFT in VASP 6.6.1, at Γ, in periodic amorphous cells with no surface, which a learned potential quenched or annealed and DFT relaxed. The learned potential PET-MAD searched the bonds, and r²SCAN+rVV10 repeated a few. The other methods are single points at its structures. A molecule H–Y splits across a bond M–X, to give M–Y and X–H. It reacts, with no second one to help it, and energies have no zero-point term. A top is a path's highest saddle, and its barrier counts from the lowest minimum found before it, inside the film. A lowest value is among the few bonds that DFT repeated, and a typical one is a mean over about three near the potential's median. Energies over the free gas include the strain of making room in a cell of fixed volume, which a surface would spare, and which can outweigh the bonds' own energies in a dense film or for a large molecule. At a metal, Y usually ends among several cations, of which M is only one and needn't be the nearest, so a film's different bonds can give much the same products. In a silicate X may have no second Si, so that the reaction there cuts no bridge between two Si. These reactions missed our thin check against measurements: the lowest energies of reaction were about 1.1 eV (530%) too low, the measured ones lay between our lowest and typical ones, and one of three orders was wrong. In small molecules all four functionals put such tops about 0.2 eV (15%) under CCSD(T)'s, so their agreement doesn't bound the error. A typical value is also unsure by about 0.2 eV (11 to 27%), from the choice of bonds. In films with a metal, a harder search moved values by up to 0.4 eV (about half their size), and a large molecule's typical ones by far more."], "members": [{"member": "Al–O", "note": "It's over 3 bonds. M and X stay bonded at 2 of them. A doubt at one of them: The path's own end is only 0.15 eV under its top, so the way on to the products' lowest form may pass higher.", "r²SCAN+rVV10": 2.68, "r²SCAN": 3.0, "rev-vdW-DF2": 2.96, "PBE0-D3(BJ)": 2.54}, {"member": "Hf–O", "note": "It's over 2 bonds. Of the 3 typical bonds studied, the molecule splits at another bond first at 1. M and X stay bonded at 2 of them.", "r²SCAN+rVV10": 2.41, "r²SCAN": 2.74, "rev-vdW-DF2": 2.64, "PBE0-D3(BJ)": 2.28}], "agreement": {"margin": 0.1, "all methods": {"on_each_member's_sign": {"agree": 2, "disagree": 0}, "on_each_pair's_order": {"agree": 1, "disagree": 0}}, "r²SCAN against r²SCAN+rVV10": {"on_each_member's_sign": {"agree": 2, "disagree": 0}, "on_each_pair's_order": {"agree": 1, "disagree": 0}, "mean_difference": 0.325, "mean_absolute_difference_as_percent_of_the_mean_size": 12.8, "mean_absolute_difference_in_changes_between_members_as_percent_of_their_mean_size": 3.7}, "rev-vdW-DF2 against r²SCAN+rVV10": {"on_each_member's_sign": {"agree": 2, "disagree": 0}, "on_each_pair's_order": {"agree": 1, "disagree": 0}, "mean_difference": 0.255, "mean_absolute_difference_as_percent_of_the_mean_size": 10.0, "mean_absolute_difference_in_changes_between_members_as_percent_of_their_mean_size": 18.5}, "PBE0-D3(BJ) against r²SCAN+rVV10": {"on_each_member's_sign": {"agree": 2, "disagree": 0}, "on_each_pair's_order": {"agree": 1, "disagree": 0}, "mean_difference": -0.135, "mean_absolute_difference_as_percent_of_the_mean_size": 5.3, "mean_absolute_difference_in_changes_between_members_as_percent_of_their_mean_size": 3.7}}}, {"quantity": "a typical energy of reaction, in eV", "methods_and_checks": ["Plane-wave PAW DFT in VASP 6.6.1, at Γ, in periodic amorphous cells with no surface, which a learned potential quenched or annealed and DFT relaxed. The learned potential PET-MAD searched the bonds, and r²SCAN+rVV10 repeated a few. The other methods are single points at its structures. A molecule H–Y splits across a bond M–X, to give M–Y and X–H. It reacts, with no second one to help it, and energies have no zero-point term. A top is a path's highest saddle, and its barrier counts from the lowest minimum found before it, inside the film. A lowest value is among the few bonds that DFT repeated, and a typical one is a mean over about three near the potential's median. Energies over the free gas include the strain of making room in a cell of fixed volume, which a surface would spare, and which can outweigh the bonds' own energies in a dense film or for a large molecule. At a metal, Y usually ends among several cations, of which M is only one and needn't be the nearest, so a film's different bonds can give much the same products. In a silicate X may have no second Si, so that the reaction there cuts no bridge between two Si. These reactions missed our thin check against measurements: the lowest energies of reaction were about 1.1 eV (530%) too low, the measured ones lay between our lowest and typical ones, and one of three orders was wrong. In small molecules all four functionals put such tops about 0.2 eV (15%) under CCSD(T)'s, so their agreement doesn't bound the error. A typical value is also unsure by about 0.2 eV (11 to 27%), from the choice of bonds. In films with a metal, a harder search moved values by up to 0.4 eV (about half their size), and a large molecule's typical ones by far more."], "members": [{"member": "Al–O", "note": "It's over 3 bonds. M and X stay bonded at 2 of them.", "r²SCAN+rVV10": 1.56, "r²SCAN": 1.88, "rev-vdW-DF2": 1.9, "PBE0-D3(BJ)": 1.39}, {"member": "Hf–O", "note": "It's over 3 bonds. M and X stay bonded at 3 of them.", "r²SCAN+rVV10": 1.74, "r²SCAN": 2.08, "rev-vdW-DF2": 1.97, "PBE0-D3(BJ)": 1.64}], "agreement": {"margin": 0.1, "all methods": {"on_each_member's_sign": {"agree": 2, "disagree": 0}, "on_each_pair's_order": {"agree": 0, "disagree": 0, "too_close_to_tell": 1}}, "r²SCAN against r²SCAN+rVV10": {"on_each_member's_sign": {"agree": 2, "disagree": 0}, "on_each_pair's_order": {"agree": 1, "disagree": 0}, "mean_difference": 0.33, "mean_absolute_difference_as_percent_of_the_mean_size": 20.0, "mean_absolute_difference_in_changes_between_members_as_percent_of_their_mean_size": 11.1}, "rev-vdW-DF2 against r²SCAN+rVV10": {"on_each_member's_sign": {"agree": 2, "disagree": 0}, "on_each_pair's_order": {"agree": 0, "disagree": 0, "too_close_to_tell": 1}, "mean_difference": 0.285, "mean_absolute_difference_as_percent_of_the_mean_size": 17.3, "mean_absolute_difference_in_changes_between_members_as_percent_of_their_mean_size": 61.1}, "PBE0-D3(BJ) against r²SCAN+rVV10": {"on_each_member's_sign": {"agree": 2, "disagree": 0}, "on_each_pair's_order": {"agree": 1, "disagree": 0}, "mean_difference": -0.135, "mean_absolute_difference_as_percent_of_the_mean_size": 8.2, "mean_absolute_difference_in_changes_between_members_as_percent_of_their_mean_size": 38.9}}}]}